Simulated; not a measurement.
{"material": "Al₀.₇₅Ga₀.₂₅N/In₀.₀₆₂₅Ga₀.₉₃₇₅N on GaN(0001)", "family": "junctions of wurtzite nitrides and oxides", "design": {"substrate": "GaN", "face": "0001", "first": "Al0.75Ga0.25N", "second": "In0.0625Ga0.9375N"}, "junction": "Al₀.₇₅Ga₀.₂₅N/In₀.₀₆₂₅Ga₀.₉₃₇₅N on GaN(0001)", "substrate": "GaN", "face": "0001", "method": "VASP. Each layer is strained to the substrate's lattice and relaxed in r²SCAN+rVV10. Its band edges are HSE06's, plus the shift that spin–orbit coupling gives the valence edge in r²SCAN. A superlattice of the two, relaxed in r²SCAN, lines them up. An alloy's conduction edge is the centre of its lowest unfolded valley.", "check_against_measurements": {"summary": "Against ten measured wurtzite junctions, all with GaN or ZnO as one side, changes in the barrier for holes were worse than predicting none. That comes from ScAlN on GaN, which missed a second-hand value (Jin et al., 2020, as quoted by Lonergan et al., 2026) by 0.79 eV. Our DFT code gives the same barrier within 0.01, and the cause is unchecked. Scandium was left out of these rules after that was seen. The other nine missed by 0.07 on average, where their measured barriers average only 0.11 and none is over 0.25, so they miss the bar too. Of four barriers for electrons, two came out at about half the measured value, and one at over twice it. Larger barriers are unchecked, and the gaps weren't scored.", "properties": {"barrier for electrons": {"bar": "missed, with only four measured junctions against the six needed, which were 0.18 eV off on barriers that average 0.33", "least_change_taken_as_resolved": "0.35 eV"}, "barrier for holes": {"bar": "missed, with an error in a change of 0.25 eV, or 0.09 without one junction with scandium, where predicting no change has 0.17 and the bar is half of that", "least_change_taken_as_resolved": "0.35 eV"}}, "failed": {"barrier for holes, counting one junction with scandium, which was then left out of the family": "an error in a change of 0.25 eV, against a bar of 0.09 and 0.17 for predicting no change"}}, "limits": "The atoms are at rest and the interfaces abrupt. Each layer is taken as coherent and uniform, whether or not it could be grown so. This method's gaps are mostly too small, by up to about 0.3 eV in cubic III–V compounds, 0.5 in cubic II–VI ones and 0.9 in ZnO, so it can close a narrow gap that is really open. On this polar face the layers' polarisation gives them fields. The barriers are the steps at the interfaces, without those. An alloy's small cell can split its top valence bands without any strain, which lifts its valence edge. The small cell also mixes the valleys, so the conduction edge can lie 0.3 eV above the cell's lowest level, and is then uncertain by about 0.1. The line-up is the mean over two cuts of the alloy's cell, of which the first is shown.", "definition": "A barrier is the step in energy that a carrier meets in passing from the first layer into the second, as the mean of the superlattice's two interfaces. For electrons it is the second layer's conduction edge less the first's, and for holes the first layer's valence edge less the second's.", "barriers_eV": {"HSE06": {"electrons": -1.076, "holes": -0.505}, "HSE06 with spin–orbit coupling": {"electrons": -1.076, "holes": -0.506}}, "alignment_as_calculated": "of type I, with both carriers in the second layer", "fields_along_0001_in_the_superlattices_layers_MV_per_cm": [4.5, -4.3], "first_layer": {"material": "Al0.75Ga0.25N", "cell": "one special quasirandom structure of 32 atoms", "unstrained_a_by_Vegards_law_A": 3.122, "mean_strain_in_plane_percent": 1.92, "strain_along_growth_axis_percent": -0.91, "mean_tensile_stress_in_plane_GPa": 8.8, "mean_bond_lengths_A": {"Al–N": 1.91, "Ga–N": 1.961}, "band_gap_eV": {"HSE06": 4.545, "HSE06 with spin–orbit coupling": 4.544}, "HSE06_valleys_above_conduction_edge_eV": {"Γ": [0.0], "U": [1.35, 1.35, 1.35], "K": [1.8], "M": [1.9, 1.92, 1.9]}, "r2SCAN_splitting_of_top_two_valence_bands_by_strain_and_the_cells_low_symmetry_eV": 0.31, "structure_before_relaxing": {"cell_A": [[6.364, 0.0, 0.0], [-3.182, 5.511, 0.0], [0.0, 0.0, 9.932]], "symbols": ["Al", "N", "Al", "N", "Al", "N", "Ga", "N", "Al", "N", "Ga", "N", "Al", "N", "Al", "N", "Al", "N", "Al", "N", "Al", "N", "Ga", "N", "Al", "N", "Al", "N", "Ga", "N", "Al", "N"], "positions_A": [[0.0, 1.837, 1.241], [0.0, 1.837, 3.104], [1.591, 0.919, 3.724], [1.591, 0.919, 0.621], [0.0, 1.837, 6.207], [0.0, 1.837, 8.07], [1.591, 0.919, 8.69], [1.591, 0.919, 5.587], [-1.591, 4.593, 1.241], [-1.591, 4.593, 3.104], [0.0, 3.674, 3.724], [0.0, 3.674, 0.621], [-1.591, 4.593, 6.207], [-1.591, 4.593, 8.07], [0.0, 3.674, 8.69], [0.0, 3.674, 5.587], [3.182, 1.837, 1.241], [3.182, 1.837, 3.104], [4.773, 0.919, 3.724], [4.773, 0.919, 0.621], [3.182, 1.837, 6.207], [3.182, 1.837, 8.07], [4.773, 0.919, 8.69], [4.773, 0.919, 5.587], [1.591, 4.593, 1.241], [1.591, 4.593, 3.104], [3.182, 3.674, 3.724], [3.182, 3.674, 0.621], [1.591, 4.593, 6.207], [1.591, 4.593, 8.07], [3.182, 3.674, 8.69], [3.182, 3.674, 5.587]]}, "structure_after_relaxing": {"cell_A": [[6.364, 0.0, 0.0], [-3.182, 5.511, 0.0], [0.0, 0.0, 9.955]], "symbols": ["Al", "N", "Al", "N", "Al", "N", "Ga", "N", "Al", "N", "Ga", "N", "Al", "N", "Al", "N", "Al", "N", "Al", "N", "Al", "N", "Ga", "N", "Al", "N", "Al", "N", "Ga", "N", "Al", "N"], "positions_A": [[0.001, 1.839, 1.231], [0.003, 1.797, 3.124], [1.591, 0.916, 3.706], [1.594, 0.921, 0.696], [0.0, 1.833, 6.184], [-0.001, 1.875, 8.082], [1.593, 0.921, 8.687], [1.591, 0.914, 5.62], [-1.593, 4.59, 1.22], [-1.627, 4.614, 3.115], [-0.002, 3.675, 3.7], [-0.003, 3.672, 0.652], [-1.596, 4.593, 6.197], [-1.594, 4.553, 8.104], [-0.006, 3.672, 8.695], [-0.035, 3.657, 5.651], [3.18, 1.842, 1.242], [3.179, 1.838, 3.145], [4.773, 0.919, 3.694], [4.77, 0.923, 0.706], [3.183, 1.839, 6.17], [3.182, 1.88, 8.071], [4.77, 0.928, 8.699], [4.774, 0.955, 5.598], [1.593, 4.588, 1.216], [1.626, 4.609, 3.118], [3.184, 3.674, 3.698], [3.185, 3.668, 0.65], [1.598, 4.593, 6.197], [1.593, 4.555, 8.16], [3.187, 3.671, 8.699], [3.219, 3.657, 5.595]]}}, "second_layer": {"material": "In0.0625Ga0.9375N", "cell": "one special quasirandom structure of 32 atoms", "unstrained_a_by_Vegards_law_A": 3.204, "mean_strain_in_plane_percent": -0.69, "strain_along_growth_axis_percent": 0.42, "mean_tensile_stress_in_plane_GPa": -3.1, "mean_bond_lengths_A": {"Ga–N": 1.945, "In–N": 2.089}, "band_gap_eV": {"HSE06": 2.964, "HSE06 with spin–orbit coupling": 2.962}, "HSE06_valleys_above_conduction_edge_eV": {"Γ": [0.0], "U": [2.26, 2.26, 2.26], "K": [3.16], "M": [3.35, 3.35, 3.35]}, "r2SCAN_splitting_of_top_two_valence_bands_by_strain_and_the_cells_low_symmetry_eV": 0.008, "structure_before_relaxing": {"cell_A": [[6.364, 0.0, 0.0], [-3.182, 5.511, 0.0], [0.0, 0.0, 10.471]], "symbols": ["In", "N", "Ga", "N", "Ga", "N", "Ga", "N", "Ga", "N", "Ga", "N", "Ga", "N", "Ga", "N", "Ga", "N", "Ga", "N", "Ga", "N", "Ga", "N", "Ga", "N", "Ga", "N", "Ga", "N", "Ga", "N"], "positions_A": [[0.0, 1.837, 1.309], [0.0, 1.837, 3.272], [1.591, 0.919, 3.927], [1.591, 0.919, 0.654], [0.0, 1.837, 6.544], [0.0, 1.837, 8.508], [1.591, 0.919, 9.162], [1.591, 0.919, 5.89], [-1.591, 4.593, 1.309], [-1.591, 4.593, 3.272], [0.0, 3.674, 3.927], [0.0, 3.674, 0.654], [-1.591, 4.593, 6.544], [-1.591, 4.593, 8.508], [0.0, 3.674, 9.162], [0.0, 3.674, 5.89], [3.182, 1.837, 1.309], [3.182, 1.837, 3.272], [4.773, 0.919, 3.927], [4.773, 0.919, 0.654], [3.182, 1.837, 6.544], [3.182, 1.837, 8.508], [4.773, 0.919, 9.162], [4.773, 0.919, 5.89], [1.591, 4.593, 1.309], [1.591, 4.593, 3.272], [3.182, 3.674, 3.927], [3.182, 3.674, 0.654], [1.591, 4.593, 6.544], [1.591, 4.593, 8.508], [3.182, 3.674, 9.162], [3.182, 3.674, 5.89]]}, "structure_after_relaxing": {"cell_A": [[6.364, 0.0, 0.0], [-3.182, 5.511, 0.0], [0.0, 0.0, 10.472]], "symbols": ["In", "N", "Ga", "N", "Ga", "N", "Ga", "N", "Ga", "N", "Ga", "N", "Ga", "N", "Ga", "N", "Ga", "N", "Ga", "N", "Ga", "N", "Ga", "N", "Ga", "N", "Ga", "N", "Ga", "N", "Ga", "N"], "positions_A": [[0.0, 1.837, 1.336], [-0.0, 1.837, 3.447], [1.608, 0.909, 3.969], [1.684, 0.865, 0.591], [0.0, 1.837, 6.544], [0.0, 1.837, 8.511], [1.604, 0.911, 9.129], [1.599, 0.914, 5.917], [-1.582, 4.598, 1.297], [-1.587, 4.595, 3.269], [-0.0, 3.694, 3.969], [0.0, 3.781, 0.591], [-1.599, 4.588, 6.548], [-1.602, 4.587, 8.492], [-0.0, 3.69, 9.129], [0.0, 3.684, 5.917], [3.182, 1.827, 1.297], [3.182, 1.832, 3.269], [4.756, 0.909, 3.969], [4.68, 0.865, 0.591], [3.182, 1.846, 6.548], [3.182, 1.85, 8.492], [4.76, 0.911, 9.129], [4.765, 0.914, 5.917], [1.582, 4.598, 1.297], [1.587, 4.595, 3.269], [3.182, 3.674, 3.913], [3.182, 3.674, 0.661], [1.599, 4.588, 6.548], [1.602, 4.587, 8.492], [3.182, 3.674, 9.166], [3.182, 3.674, 5.872]]}}, "superlattice_before_relaxing": {"cell_A": [[6.364, 0.0, 0.0], [-3.182, 5.511, 0.0], [0.0, 0.0, 30.64]], "symbols": ["Al", "N", "Al", "N", "Al", "N", "Ga", "N", "Al", "N", "Ga", "N", "Al", "N", "Al", "N", "Al", "N", "Al", "N", "Al", "N", "Ga", "N", "Al", "N", "Al", "N", "Ga", "N", "Al", "N", "Al", "N", "Al", "N", "Al", "N", "Ga", "N", "Al", "N", "Al", "N", "Al", "N", "Al", "N", "In", "N", "Ga", "N", "Ga", "N", "Ga", "N", "Ga", "N", "Ga", "N", "Ga", "N", "Ga", "N", "Ga", "N", "Ga", "N", "Ga", "N", "Ga", "N", "Ga", "N", "Ga", "N", "Ga", "N", "Ga", "N", "In", "N", "Ga", "N", "Ga", "N", "Ga", "N", "Ga", "N", "Ga", "N", "Ga", "N", "Ga", "N"], "positions_A": [[0.001, 1.839, 1.231], [0.003, 1.797, 3.124], [1.591, 0.916, 3.706], [1.594, 0.921, 0.696], [0.0, 1.833, 6.184], [-0.001, 1.875, 8.082], [1.593, 0.921, 8.687], [1.591, 0.914, 5.62], [-1.593, 4.59, 1.22], [-1.627, 4.614, 3.115], [-0.002, 3.675, 3.7], [-0.003, 3.672, 0.652], [-1.596, 4.593, 6.197], [-1.594, 4.553, 8.104], [-0.006, 3.672, 8.695], [-0.035, 3.657, 5.651], [3.18, 1.842, 1.242], [3.179, 1.838, 3.145], [4.773, 0.919, 3.694], [4.77, 0.923, 0.706], [3.183, 1.839, 6.17], [3.182, 1.88, 8.071], [4.77, 0.928, 8.699], [4.774, 0.955, 5.598], [1.593, 4.588, 1.216], [1.626, 4.609, 3.118], [3.184, 3.674, 3.698], [3.185, 3.668, 0.65], [1.598, 4.593, 6.197], [1.593, 4.555, 8.16], [3.187, 3.671, 8.699], [3.219, 3.657, 5.595], [0.001, 1.839, 11.186], [0.003, 1.797, 13.079], [1.591, 0.916, 13.661], [1.594, 0.921, 10.651], [-1.593, 4.59, 11.175], [-1.627, 4.614, 13.07], [-0.002, 3.675, 13.655], [-0.003, 3.672, 10.607], [3.18, 1.842, 11.197], [3.179, 1.838, 13.1], [4.773, 0.919, 13.649], [4.77, 0.923, 10.661], [1.593, 4.588, 11.17], [1.626, 4.609, 13.072], [3.184, 3.674, 13.653], [3.185, 3.668, 10.605], [0.0, 1.837, 16.268], [0.0, 1.837, 18.379], [1.608, 0.909, 18.901], [1.684, 0.865, 15.523], [0.0, 1.837, 21.476], [0.0, 1.837, 23.443], [1.604, 0.911, 24.061], [1.599, 0.914, 20.849], [-1.582, 4.598, 16.23], [-1.587, 4.595, 18.201], [-0.0, 3.694, 18.901], [0.0, 3.781, 15.523], [-1.599, 4.588, 21.48], [-1.602, 4.587, 23.424], [-0.0, 3.69, 24.061], [0.0, 3.684, 20.849], [3.182, 1.827, 16.23], [3.182, 1.832, 18.201], [4.756, 0.909, 18.901], [4.68, 0.865, 15.523], [3.182, 1.846, 21.48], [3.182, 1.85, 23.424], [4.76, 0.911, 24.061], [4.765, 0.914, 20.849], [1.582, 4.598, 16.23], [1.587, 4.595, 18.201], [3.182, 3.674, 18.845], [3.182, 3.674, 15.593], [1.599, 4.588, 21.48], [1.602, 4.587, 23.424], [3.182, 3.674, 24.098], [3.182, 3.674, 20.804], [0.0, 1.837, 26.74], [0.0, 1.837, 28.851], [1.608, 0.909, 29.373], [1.684, 0.865, 25.995], [-1.582, 4.598, 26.702], [-1.587, 4.595, 28.673], [-0.0, 3.694, 29.373], [0.0, 3.781, 25.995], [3.182, 1.827, 26.702], [3.182, 1.832, 28.673], [4.756, 0.909, 29.373], [4.68, 0.865, 25.995], [1.582, 4.598, 26.702], [1.587, 4.595, 28.673], [3.182, 3.674, 29.318], [3.182, 3.674, 26.065]]}, "superlattice_after_relaxing": {"cell_A": [[6.364, 0.0, 0.0], [-3.182, 5.511, 0.0], [0.0, 0.0, 30.64]], "symbols": ["Al", "N", "Al", "N", "Al", "N", "Ga", "N", "Al", "N", "Ga", "N", "Al", "N", "Al", "N", "Al", "N", "Al", "N", "Al", "N", "Ga", "N", "Al", "N", "Al", "N", "Ga", "N", "Al", "N", "Al", "N", "Al", "N", "Al", "N", "Ga", "N", "Al", "N", "Al", "N", "Al", "N", "Al", "N", "In", "N", "Ga", "N", "Ga", "N", "Ga", "N", "Ga", "N", "Ga", "N", "Ga", "N", "Ga", "N", "Ga", "N", "Ga", "N", "Ga", "N", "Ga", "N", "Ga", "N", "Ga", "N", "Ga", "N", "Ga", "N", "In", "N", "Ga", "N", "Ga", "N", "Ga", "N", "Ga", "N", "Ga", "N", "Ga", "N", "Ga", "N"], "positions_A": [[0.001, 1.833, 1.21], [0.002, 1.794, 3.103], [1.589, 0.918, 3.706], [1.604, 0.914, 0.675], [0.001, 1.833, 6.187], [0.001, 1.876, 8.074], [1.593, 0.921, 8.695], [1.59, 0.916, 5.608], [-1.596, 4.595, 1.23], [-1.63, 4.615, 3.113], [-0.003, 3.672, 3.701], [0.0, 3.686, 0.687], [-1.596, 4.594, 6.197], [-1.592, 4.554, 8.095], [-0.006, 3.671, 8.7], [-0.035, 3.656, 5.643], [3.18, 1.838, 1.239], [3.18, 1.839, 3.134], [4.775, 0.922, 3.698], [4.76, 0.913, 0.679], [3.182, 1.839, 6.173], [3.181, 1.878, 8.063], [4.771, 0.93, 8.703], [4.775, 0.958, 5.591], [1.595, 4.593, 1.234], [1.629, 4.612, 3.121], [3.185, 3.674, 3.705], [3.181, 3.672, 0.651], [1.597, 4.594, 6.202], [1.592, 4.555, 8.153], [3.188, 3.67, 8.694], [3.219, 3.657, 5.591], [0.0, 1.84, 11.203], [0.001, 1.797, 13.095], [1.608, 0.908, 13.645], [1.592, 0.921, 10.649], [-1.598, 4.585, 11.173], [-1.634, 4.605, 13.057], [0.001, 3.693, 13.651], [-0.003, 3.669, 10.602], [3.182, 1.848, 11.194], [3.181, 1.848, 13.081], [4.756, 0.907, 13.642], [4.772, 0.924, 10.655], [1.598, 4.585, 11.166], [1.634, 4.604, 13.052], [3.182, 3.673, 13.671], [3.185, 3.668, 10.584], [-0.001, 1.821, 16.272], [0.0, 1.836, 18.391], [1.608, 0.911, 18.905], [1.686, 0.861, 15.521], [0.0, 1.839, 21.472], [0.0, 1.838, 23.449], [1.604, 0.911, 24.057], [1.6, 0.915, 20.86], [-1.589, 4.6, 16.241], [-1.59, 4.598, 18.219], [0.0, 3.694, 18.899], [0.0, 3.779, 15.582], [-1.598, 4.589, 21.477], [-1.601, 4.587, 23.43], [-0.0, 3.69, 24.057], [0.0, 3.684, 20.856], [3.182, 1.826, 16.228], [3.182, 1.833, 18.211], [4.756, 0.911, 18.905], [4.677, 0.861, 15.519], [3.182, 1.847, 21.48], [3.182, 1.849, 23.432], [4.76, 0.911, 24.056], [4.765, 0.915, 20.86], [1.589, 4.6, 16.241], [1.59, 4.598, 18.219], [3.182, 3.674, 18.851], [3.182, 3.674, 15.584], [1.599, 4.589, 21.477], [1.601, 4.587, 23.43], [3.182, 3.675, 24.09], [3.182, 3.674, 20.816], [-0.001, 1.838, 26.736], [-0.001, 1.838, 28.856], [1.611, 0.909, 29.359], [1.682, 0.866, 26.0], [-1.584, 4.598, 26.694], [-1.588, 4.594, 28.674], [-0.0, 3.696, 29.365], [-0.0, 3.782, 26.0], [3.182, 1.829, 26.691], [3.182, 1.835, 28.669], [4.752, 0.908, 29.361], [4.681, 0.865, 25.999], [1.583, 4.598, 26.694], [1.587, 4.594, 28.674], [3.181, 3.673, 29.316], [3.182, 3.675, 26.066]]}, "run_times": ["r²SCAN+rVV10 relaxation of a strained layer in VASP, 2 runs (32 atoms): 1,405 to 2,400 s each on 16 vCPUs (AMD EPYC, Intel Xeon).", "r²SCAN and HSE06 levels of a strained layer in VASP, 2 runs (32 atoms): 1,510 to 2,507 s each on 16 vCPUs (AMD EPYC, Intel Xeon).", "r²SCAN levels of a strained layer, without and with spin–orbit coupling, in VASP, 2 runs (32 atoms): 894 to 1,528 s each on 16 vCPUs (AMD EPYC, Intel Xeon).", "r²SCAN relaxation of the superlattice in VASP, 2 runs (96 atoms): 2,717 to 2,999 s each on 60 vCPUs (AMD EPYC, Intel Xeon)."]}